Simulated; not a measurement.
{"formula": "Bi16O25", "space_group": "I-42m", "property": "refractive index and optical absorption", "method": {"name": "r²SCAN by independent particles, moved to HSE06's gap, without excitons, local fields, phonons or spin–orbit coupling", "program": "dft", "known_error": "We have no test on magnets, and in our tests on 54 other crystals with direct gaps over 1.2 eV, it missed the refractive index measured below the gap by 3% on average."}, "notes": ["The onsets share the error of HSE06's gap. We have no test on such magnets, and in our tests on 44 magnetic insulators of 3d metals HSE06 missed the measured gap by 0.7 eV on average.", "The remaining notes are on the crystal's structure and ground state.", "Where the moments lie on non-metals, the gap in r²SCAN can be far narrower than a hybrid functional's.", "r²SCAN can choose the wrong magnetic order, or give one to a crystal that really has none."], "caution": "Some of these results are doubtful; see the notes after them.", "structure": {"cell": {"a": 11.036, "c": 11.213}, "sites": [["Bi", "8i", 0.124, 0.124, 0.3741], ["Bi", "8i", 0.1313, 0.1313, 0.8849], ["Bi", "16j", 0.1287, 0.371, 0.6296], ["O", "2a", 0, 0, 0], ["O", "8f", 0.2968, 0, 0], ["O", "8g", 0.3009, 0, 0.5], ["O", "8i", 0.2444, 0.2444, 0.2941], ["O", "8i", 0.2465, 0.2465, 0.5483], ["O", "16j", 0.0017, 0.1992, 0.7547]], "relaxed_in": "r²SCAN", "starting_structure": "a calculated one from the Materials Project"}, "values": {"refractive_index_at_long_wavelengths": 2.98, "electronic_permittivity": 8.87, "refractive_index_at_589_nm": 2.46, "refractive_index_at_589_nm_by_polarisation": {"across c": 2.43, "along c": 2.53}, "birefringence_at_long_wavelengths": 0.467, "birefringence_at_589_nm": 0.098, "abbe_number": null, "onset_of_direct_absorption_at_1_per_μm_eV": 0.55, "onset_above_band_gap_eV": 0.0, "onset_of_direct_absorption_at_10_per_μm_eV": 0.66, "direct_absorption_at_589_nm_per_μm": 3.6, "efficiency_of_an_ideal_solar_cell_0.5_μm_thick_by_direct_absorption_percent": 16.0}, "ground_state": {"method": "r²SCAN", "program": "dft", "energy_above_hull_meV_per_atom": 45, "magnetic_order": "ferromagnetic"}, "notes_on_the_results": {"notes": ["Every transition is moved up by 0.34 eV, which makes the least direct gap 0.55 eV, as in HSE06. That is also its band gap. The calculated cell is nearly 2 copies of a smaller one, whose bands it folds together, so the least direct gap here may be an indirect gap of that smaller cell.", "The transition across r²SCAN's least direct gap, at Γ in this cell's folded zone, is weak: its Kane energy 2|p|²/m is 0.16 eV, as a mean over polarisations (0.24 across c and 0.00 along c). That is summed over the 2 transitions within about 0.03 eV of the lowest. The first transition at that point whose mean Kane energy is 1 eV or more lies 2.09 eV higher.", "The polarisations' onsets lie close together: their spread, from where one reaches 1 per μm to where all do, is 0.06 eV.", "Up to 8 eV, the mean ε₂, smoothed by 0.1 eV, has peaks of 7.8 at 0.7 eV, 1.7 at 1.4 eV, 1.1 at 2.4 eV and 8.3 at 5.3 eV.", "Light of 589 nm lies above the direct gap, so the index there is the real part of a complex one, which we haven't tested and which can change fast with the wavelength. The mean index rises by 0.0391 from 656 to 486 nm, for an Abbe number of 37.4, which doesn't count, since the crystal absorbs at or near those wavelengths.", "Sunlight (AM1.5G) offers 64.6 mA/cm² above the band gap of 0.55 eV, of which a film 500 nm thick on a mirror, with no reflection at its front, absorbs 60.4. With only the radiative loss of a perfect absorber with that gap, a film's efficiency would be 16.0%. That is as uncertain as the absorption near the edge.", "The shift exceeds the gap that it corrects, so the strength of the absorption near the edge is uncertain. Where that absorption is strong, the index is uncertain too, even at long wavelengths. In a magnet one shift for all transitions is crude, and those within an ion's own shell, which colour many such crystals, are missing. If p, d or f levels of Bi form a band edge, spin–orbit coupling mixes them, which can brighten a weak or forbidden transition, though not one that parity forbids.", "The remaining notes are on the crystal's structure and ground state.", "The ground state's band edges weren't searched for again with spin–orbit coupling, so its gap with that may be too wide."]}, "run_times": {"this_property": ["HSE06 single point with band energies, 2 runs (41 atoms, 16 k-points, spin-polarised): 3.1 min (bands at 3 k-points) and 3.9 min (bands at 2 k-points) on 32 vCPUs.", "r²SCAN single point with independent-particle optics, 2 runs (41 atoms, 4×4×4 k-mesh, spin-polarised): 89 s (1 k-point for the optics, 48 empty bands) and 32 min (138 empty bands, k·p interpolation between the k-points) on 16 vCPUs (AMD EPYC).", "Together these used 13 vCPU-hours."]}}